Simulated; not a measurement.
{"formula": "MoO3", "space_group": "Pc", "property": "surface energy and band edges", "of": {"face": "(1 0 -1)", "terminations": ["half a plane of O, with 2 O at 0.35 Å and Mo2O at 1.23 Å beneath it as cut", "half a plane of O, with O at 0.82 Å beneath it as cut"]}, "method": {"name": "r²SCAN on a slab, with HSE06 for the band edges that are marked so", "program": "dft", "known_error": "In our tests on ten faces, ionisation energies were on average 0.4 eV off in HSE06 and 0.8 in r²SCAN, and up to 1.1 and 1.7 too low (MgO), and seven faces' affinities 0.3 and 0.4 eV off on average, and up to 0.9 and 1.2; the surface energy is untested."}, "notes": ["The band edges are the crystal's own, and leave out the face's states in the gap, which either side may hold.", "The cut leaves half of one plane on each side, and a face that ends in a whole plane can have very different values.", "The cut breaks 9.8 Mo–O (1.75 to 2.15 Å) bonds per nm², for the two new faces together.", "The slab's two sides differ, so its energy and stress are their means, and any pair of numbers is in the order of the terminations.", "The slab is bare and stoichiometric. A learned potential (PET-OMat) chose its cut and starting positions, from which r²SCAN relaxed it, with its middle held. A reconstruction may have been missed.", "The remaining notes are on the crystal's structure and ground state.", "The gap in r²SCAN is typically 20 to 30% too narrow, by our tests."], "caution": "Some of these results are doubtful; see the notes after them.", "structure": {"cell": {"a": 5.341, "b": 5.375, "c": 9.215, "beta": 124.83}, "sites": [["Mo", "2a", 0, 0.2418, 0], ["Mo", "2a", 0.4997, 0.2448, 0.4857], ["O", "2a", 0.2611, 0.4668, 0.4858], ["O", "2a", 0.3242, 0.0316, 0.9849], ["O", "2a", 0.3841, 0.2579, 0.264], ["O", "2a", 0.7641, 0.2426, 0.7688], ["O", "2a", 0.8202, 0.4669, 0.0487], ["O", "2a", 0.8862, 0.0355, 0.5488]], "relaxed_in": "r²SCAN", "starting_structure": "a calculated one from the Materials Project", "slab": {"atoms": 96, "thickness_A": 16.0, "surface_cell": {"a": 7.56, "b": 10.75, "gamma": 90.0}}}, "values": {"mean_surface_energy_J_per_m2": 0.62, "ionisation_energy_eV": [9.11, 8.5], "electron_affinity_eV": [6.51, 5.9], "ionisation_energy_hse06_eV": [9.93, 9.18], "electron_affinity_hse06_eV": [6.41, 5.65], "filled_surface_states_above_valence_top_eV": 0.31, "mean_tensile_surface_stress_averaged_over_directions_N_per_m": -0.3, "outer_atoms_move_out_from_slab_middle_A": [{"O": 0.43}, {"O": -0.1}]}, "measured": ["Measured on MoO3 (Pnma): electron affinity 6.4 eV.", "Measured on MoO3 (Pnma): ionisation energy 9.5 eV."], "ground_state": {"method": "r²SCAN", "program": "dft", "energy_above_hull_meV_per_atom": 15, "magnetic_order": "none"}, "notes_on_the_results": {"notes": ["Relaxing moves O atoms by up to 1.8 Å, so the values are of a face that has rearranged, and may no longer end as it was cut.", "The surface energy isn't converged with thickness: a thinner slab gives 0.67 J/m².", "The surface stress isn't converged with thickness: a thinner slab gives -0.5 N/m.", "Another cut of this face gives 0.58 J/m², as the mean of its two sides.", "The remaining notes are on the crystal's structure and ground state.", "The crystal's relaxation began in space group P1 with 16 atoms in the primitive cell, and ended within 0.03 Å of the higher symmetry of space group Pc.", "The crystal lies 15 meV per atom above another structure of this formula, one from the Materials Project in space group P2_1/c."]}, "run_times": {"this_property": ["The learned potential PET-OMat, first guess at the structure, which DFT may not use (16 atoms): 13 s on 4 vCPUs (AMD EPYC).", "The learned potential PET-OMat, screening and relaxations of candidate slabs, 6 runs (at most 128 atoms): from 4.4 min (1 face) to 17 min (14 faces) on 16 vCPUs (AMD EPYC), summing to 43 min.", "r²SCAN relaxation in a fixed cell, 6 runs (cell with vacuum): from 38 s (32 atoms, 9 k-points, 16 steps) to 98 s (96 atoms, 6 k-points, 10 steps) on 16 vCPUs (AMD EPYC), summing to 7.3 min.", "r²SCAN single point, 23 runs: from 9 s (32 atoms, 30 k-points) to 5.1 min (96 atoms, 66 k-points, cell with vacuum) on 16 vCPUs (AMD EPYC), summing to 30 min.", "r²SCAN single point, 4 runs: from 14 s (16 atoms, 60 k-points) to 21 s (32 atoms, 6 k-points, cell with vacuum) on 4 vCPUs (AMD EPYC), summing to 65 s.", "r²SCAN single point with band energies, 3 runs (cell with vacuum): from 50 s (48 atoms, 12 k-points, bands at 29 k-points) to 93 s (96 atoms, 6 k-points, bands at 17 k-points) on 16 vCPUs (AMD EPYC), summing to 3.9 min.", "r²SCAN single point with band energies, 2 runs (16 atoms, bands at 1 k-point): 10 s (32 k-points) and 14 s (48 k-points) on 4 vCPUs (AMD EPYC).", "HSE06 single point with band energies (16 atoms, 48 k-points, bands at 5 k-points): 31 s on 16 vCPUs (AMD EPYC).", "HSE06 single point, 3 runs (cell with vacuum): from 48 s (32 atoms, 6 k-points) to 1.7 min (64 atoms, 4 k-points) on 16 vCPUs (AMD EPYC), summing to 4.0 min.", "Together these used 24 vCPU-hours.", "These runs were for 7 cuts of its faces together."]}}